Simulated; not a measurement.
{"step": "SiH3OC(CH3)(CHC(CH3)(O))* → acac* + SiH3*", "abbreviations": {"acac": "acetylacetonate, C5H7O2"}, "face": "Ir(211)", "about": "Part of a network of reactions for the thermal atomic layer deposition of Ir on itself. The slab was cut from the crystal at rev-vdW-DF2's lattice (a = 3.859 Å), and is 8.5 Å thick, with its lowest 50% of atoms held. It has (111) terraces three atoms wide, between (100) steps. In rev-vdW-DF2's tests of this slab with Cl, CO and an adatom, a finer k-mesh than the energies' moved an energy of adsorption by up to 0.008 eV (0.4%), a wider cell (where the site was the same) by 0.009 eV (0.5%), and more held layers by 0.02 eV (1.2%), where the percentages are of those energies' mean size.", "method": "Plane-wave PAW DFT in our DFT code. rev-vdW-DF2 made the structures and vibrations, from starts that learned potentials proposed, and r²SCAN+rVV10, optB88-vdW and RPBE are single points on those structures. optB88-vdW is close kin to rev-vdW-DF2, so their agreement shows little, and RPBE has no dispersion, so it binds large fragments too weakly. A star marks what is adsorbed. Each fragment is alone in its cell on a clean face, where a film that grows is crowded and rough. Energies are electronic, with no zero-point energy unless they say so. The slab is Ir72, with its lowest 36 atoms held, in a cell of 1.09 nm² by 27.5 Å, with a dipole correction. Its k-mesh is 2×2 shifted for structures and 3×3 shifted for energies, which are extrapolated from a Gaussian smearing of 0.2 eV. Each energy had a search for lower electronic states. rev-vdW-DF2's also tested for a magnet, and the other methods have spin only where it found one. Wavenumbers are with the slab held still, so by the reduced mass the stretch of a bond to one of its atoms is too low, by up to about half where that atom is much the lighter. Reactants and products are each at their lowest found, and apart, from runs that aren't among those timed here. For a metal complex that any cycle doses, a whole silane, H2, O2, O3 and N2O, that is only among the forms in which it lands from the gas. Free molecules and solids were relaxed in rev-vdW-DF2 too, in cells and meshes of their own, and each method has one cutoff for them and the slab. Atoms count as bonded within 1.22 times the sum of their covalent radii plus 0.1 Å, and hollows of different stacking aren't told apart.", "search": "The learned potential PET-MAD began 18 scans and 40 guesses with the bonds half made, and refined the lowest. Another learned potential climbed from 32 copies of the lowest tops. A second search began from a low pose of SiH3OC(CH3)(CHC(CH3)(O))* that DFT had relaxed, and DFT also tried pulling that apart. DFT tried 2 of the lowest paths, and a lower one may exist. Moves between sites and conformers are taken to be faster than the step. One calculator jumped between all these structures, which is the likely cause of any warning on its trajectory's energy.", "known_errors": ["Against 15 barriers of small molecules on Ru, Rh, Ir and NiAl, derived from measurements (three are those of functionals that match molecular beams, one of them RPBE), the mean absolute error was 0.41 eV (46% of the mean size) in rev-vdW-DF2, 0.50 (55%) in r²SCAN+rVV10, 0.35 (39%) in optB88-vdW and 0.16 (18%) in RPBE. On average rev-vdW-DF2 put the 7 from the gas 0.56 eV (77%) too low, the 5 splittings on the surface 0.29 eV (31%) too low and the 3 recombinations 0.28 eV (22%) too high. In rev-vdW-DF2, 29 differences between them of over 0.2 eV (0.87 on average) were 58% off, and 86% had the right sign. So rev-vdW-DF2 missed our pass mark (0.2 eV and 25%, with differences under 50% off and 85% right in sign). RPBE met it. Trends between faces are barely tested. No measured case had a halogen, a precursor or a large ligand, or was on Mo or a silicide.", "A random 162 steps were searched again on PET-MAD alone, about three times as hard and from another seed. In rev-vdW-DF2 its top was over 0.1 eV lower (about 14% of a typical barrier) in 24, and that much higher in 11. Only 10 of the lower ones were converged saddles that lead to the products, and those were at most 0.5 eV lower.", "As a test of the program alone, VASP made r²SCAN+rVV10 single points on the same structures for 1099 steps of smaller fragments without spin. Its barriers differed from our DFT code's by a mean 0.004 eV (0.6% of their mean size), and by at most 0.03."], "outcome": "On the lowest proposed path DFT couldn't converge this step's saddle, so the barrier is only an estimate, which may be too high or too low. The top is no stationary point: DFT relaxed it with its reacting coordinates held where PET-MAD's path was highest, and with springs on any other bond within the adsorbate that was about to part. ", "in_rev-vdW-DF2": {"apart": {"SiH3OC(CH3)(CHC(CH3)(O))*": "C to 1 Ir (×3); O to 1 Ir (×2)", "acac*": "C to 1 Ir (×2); O to 1 Ir (×2)"}, "at_the_top": {"bonds_to_the_slab_Å": {"C5–Ir(s)": [2.24], "O6–Ir(s)": [2.06], "C7–Ir(s)": [2.17], "C9–Ir(s)": [2.25]}, "own_bonds_Å": {"C1–C5": 1.5, "C5–O6": 1.33, "C5–C7": 1.47, "C7–C9": 1.44, "C9–C10": 1.51, "C9–O14": 1.37, "O14–Si15": 1.67, "Si15–H16": 1.49, "Si15–H17": 1.49, "Si15–H18": 1.5}, "bader_charge_e": -0.25, "bader_charges_e": {"C1": 0.03, "C5": 0.58, "O6": -0.98, "C7": -0.1, "C9": 0.5, "C10": 0.01, "O14": -1.35, "Si15": 2.78}, "work_function_eV": {"clean": 5.53, "with_it": 4.65}, "d_band_centre_of_the_bonded_atoms_when_clean_eV": -1.9, "largest_move_of_a_slab_atom_Å": 0.15, "wavenumbers_cm-1": "38 51 63 69 102 139 152 172 184 208 241 277 308 331 350 407 462 483 553 577 654 668 706 792 867 878 897 919 949 961 988 998 1003 1131 1218 1264 1289 1349 1353 1396 1397 1407 1419 1436 2128 2136 2172 2806 2919 2920 3001 3030 3036 3040"}}, "notes": ["SiH3* has no energy, as it relaxed to SiH* + 2 H*.", "SiH3OC(CH3)(CHC(CH3)(O))* is taken as it lands from the gas, with no full bond from its Si to the slab. A form with one may be much lower, and may be the one in which it lands on another face.", "Past the top further bonds part, to give acac* + SiH* + 2 H*, so the path doesn't end at the equation's products, and any backward rate follows only from detailed balance."], "doubts": ["Some of these results are doubtful; see the notes after them."], "notes_on_the_results": {"doubts": ["On PET-MAD the molecule broke as it landed in 98 of 112 tries, so it probably also has a faster way to split than this one."]}, "run_times": ["a search for a fragment's poses with the learned potential PET-MAD (90 atoms): 1,594 s on 16 vCPUs (AMD EPYC).", "a search for a step's saddles with the learned potential PET-MAD, 2 runs (90 atoms): 2,994 to 4,001 s each on 16 vCPUs (Intel Xeon).", "rev-vdW-DF2 search for a saddle and its ends in our DFT code, with the learned potential PET-MAD choosing the steps, 2 runs (90 atoms): 5,445 to 15,879 s each on 16 vCPUs (AMD EPYC, Intel Xeon).", "rev-vdW-DF2 relaxation of a slab in our DFT code (72 atoms): 37 s on 16 vCPUs (AMD EPYC).", "rev-vdW-DF2 single point on a slab in our DFT code, with a search for lower electronic states, 3 runs (72 to 90 atoms): 43 to 546 s each on 16 vCPUs (AMD EPYC).", "r²SCAN+rVV10 single point on a slab in our DFT code, with a search for lower electronic states, 2 runs (72 to 90 atoms): 232 to 302 s each on 16 vCPUs (AMD EPYC).", "optB88-vdW single point on a slab in our DFT code, with a search for lower electronic states, 2 runs (72 to 90 atoms): 76 to 80 s each on 16 vCPUs (AMD EPYC).", "RPBE single point on a slab in our DFT code, with a search for lower electronic states, 2 runs (72 to 90 atoms): 53 to 98 s each on 16 vCPUs (AMD EPYC, Intel Xeon).", "searches for saddles and their ends with a learned potential, and not DFT (90 atoms): 27 s on one shared H100.", "rev-vdW-DF2 force constants of an adsorbate by finite differences in our DFT code, 3 runs (90 atoms): 812 to 1,752 s each on 16 vCPUs (AMD EPYC, Intel Xeon)."]}